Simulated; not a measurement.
{"formula": "NaCd2AlSe4", "space_group": "I-42m", "property": "orbital make-up of the electronic states", "method": {"name": "r²SCAN+rVV10, with Löwdin's projections of the states", "program": "our DFT code", "known_error": "In our tests on 61 crystals, our DFT code and VASP agreed within 0.05 eV on a centre and 1 point on a share nine times in ten, but another choice of orbitals often changes a share by 10 to 60% of itself, and typically moves a centre by 0.1 eV, or by 0.3 for an early metal's d and 0.7 for a metal's p."}, "notes": ["Our DFT code projects the states on free atoms' orbitals, made orthogonal by Löwdin's method, and our own script averages over energy, so counts and shares are approximate.", "A shell's centre is the mean energy of the middle 80% of its filled states, over all its element's atoms, and its marks are the means around their 10% and 90% points. Its count includes its share of the bonds, so a formally empty shell has one too.", "In our tests against measurement (in arXiv:1505.05245 and arXiv:2007.11150), r²SCAN put the d states of Zn and Cd 1.6 to 3.2 eV too high.", "Energies are from the valence-band top, and states are counted down to −17 eV. A shell may have gaps between its marks, so its centre is a mean and needn't be a level. Weight in a distant band can pull a mark far out, and the centre too.", "The shares of the highest filled and the lowest empty state are means over any states that are degenerate with them. Those within 0.3 eV can differ, since a flatter band nearby can outweigh that state.", "These states are calculated without spin–orbit coupling, which would split Se 4p.", "The remaining notes are on the crystal's structure and ground state.", "The gap in r²SCAN+rVV10 is typically 20 to 30% too narrow, by our tests."], "caution": "Some of these results are doubtful; see the notes after them.", "values": {"filled_shells": {"Cd 4d": {"electrons_per_atom": 10.0, "centre_eV": -7.66, "lower_mark_eV": -7.8, "upper_mark_eV": -7.5}, "Al 3p": {"electrons_per_atom": 1.7, "centre_eV": null, "lower_mark_eV": null, "upper_mark_eV": -1.6}, "Se 4p": {"electrons_per_atom": 5.0, "centre_eV": -1.71, "lower_mark_eV": -4.1, "upper_mark_eV": -0.4}}, "shares_within_0.3_eV_of_the_valence_band_top_percent": {"Se 4p": 95, "Cd 4d": 2, "the rest": 2}, "shares_within_0.3_eV_of_the_conduction_band_bottom_percent": {"Se 4p": 13, "the rest": 87}, "shares_of_the_highest_filled_state_percent": {"Se 4p": 95, "Cd 4d": 3, "the rest": 2}, "shares_of_the_lowest_empty_state_percent": {"Se 4p": 7, "the rest": 93}}, "structure": {"cell": {"a": 6.333, "c": 10.834}, "sites": [["Na", "2a", 0, 0, 0], ["Cd", "4d", 0, 0.5, 0.25], ["Al", "2b", 0, 0, 0.5], ["Se", "8i", 0.2228, 0.2228, 0.3801]], "relaxed_in": "r²SCAN+rVV10", "starting_structure": "a calculated one from the Alexandria database"}, "ground_state": {"method": "r²SCAN+rVV10", "program": "our DFT code", "energy_above_hull_meV_per_atom": 14, "magnetic_order": "none"}, "notes_on_the_results": {"notes": ["Part of Al 3p lies far down, among the s bands, which pull its lower mark down to −12.1 eV, and can pull its centre too, which comes out at −5.71 eV, so neither is given as a value.", "The rest of the states lies in shells that aren't named, such as most elements' outer s, or in no orbital, as between the atoms. At the conduction-band bottom it is so large that the named shells are a poor description. Most metals' empty p shells aren't projected on, so their neighbours' counts and shares take in part of that weight."]}, "run_times": {"this_property": ["Our DFT code, r²SCAN+rVV10 single point with density of states (8 atoms, 5×5×5 k-mesh, 10×10×10 k-mesh for the density of states): 33 s on 16 vCPUs (Intel Xeon)."]}}